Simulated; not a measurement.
{"formula": "MgHf8", "space_group": "I4/mmm", "property": "Bader charges", "method": {"name": "r²SCAN, with Bader's analysis of the density", "program": "our DFT code", "known_error": "In our tests on over 100 crystals, our DFT code's and VASP's mean charges of an element differed by 0.01 e in the median, and by about 0.3 e at most, in perchlorates, where our DFT code's match a calculation with all the electrons."}, "notes": ["Sites are numbered by element in the order of the structure's list, and are given only where an element's atoms differ by 0.05 e or more.", "A Bader charge is not an oxidation state: in a salt it's usually smaller, and in an alloy it also counts how the atoms share the space.", "Our own script averages the atoms' charges, and gives any maximum of the density on a bond between two like atoms of a non-metal or metalloid to those atoms.", "Electrons between the atoms, as in an electride, count as an atom's unless the density has a maximum there.", "The values leave out spin–orbit coupling."], "structure": {"cell": {"a": 9.548, "c": 4.405}, "sites": [["Mg", "2a", 0, 0, 0], ["Hf", "8h", 0.3296, 0.3296, 0], ["Hf", "8i", 0.3368, 0, 0]], "relaxed_in": "r²SCAN", "starting_structure": "a calculated one from the Alexandria database"}, "values": {"mean_charges_e": {"Mg": 1.44, "Hf": -0.16}, "charges_of_unlike_sites_e": {"Hf1": -0.48, "Hf2": 0.15}, "mean_basin_volumes_Å3": {"Mg": 6.7, "Hf": 24.2}, "electrons_outside_the_atoms_per_formula_unit": 0.15}, "ground_state": {"method": "r²SCAN", "program": "our DFT code", "energy_above_hull_meV_per_atom": 72, "magnetic_order": "none"}, "notes_on_the_results": {"notes": ["The density has maxima away from the nuclei, whose 0.15 electrons per formula unit belong to no atom."]}, "run_times": {"this_property": ["Our DFT code, r²SCAN single point with Bader charges (9 atoms, 648 k-points): 1.9 min on 4 vCPUs (Intel Xeon)."]}}